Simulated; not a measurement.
{"formula": "Sc8GeP3Se4", "space_group": "R-3m", "property": "orbital make-up of the electronic states", "method": {"name": "r²SCAN, with Löwdin's projections of the states", "program": "our DFT code", "known_error": "In our tests on 61 crystals, our DFT code and VASP agreed within 0.05 eV on a centre and 1 point on a share nine times in ten, but another choice of orbitals often changes a share by 10 to 60% of itself, and typically moves a centre by 0.1 eV, or by 0.3 for an early metal's d and 0.7 for a metal's p."}, "notes": ["Our DFT code projects the states on free atoms' orbitals, made orthogonal by Löwdin's method, and our own script averages over energy, so counts and shares are approximate.", "A shell's centre is the mean energy of the middle 80% of its filled states, over all its element's atoms, and its marks are the means around their 10% and 90% points. Its count includes its share of the bonds, so a formally empty shell has one too.", "Energies are from the Fermi level, and states are counted down to −17 eV. A shell may have gaps between its marks, so its centre is a mean and needn't be a level. Weight in a distant band can pull a mark far out, and the centre too.", "Densities of states are of both spins, and are converged to about 5%, except beside narrow peaks and in dips. Those at the Fermi level are averaged over about 0.1 eV, so beside a steep edge they take in its tail.", "The rest of the states lies in shells that aren't named, such as most elements' outer s, or in no orbital, as between the atoms. Most metals' empty p shells aren't projected on, so their neighbours' counts and shares take in part of that weight.", "The d shell of Sc is wide enough to take in part of the neighbours' states, so its weight in the filled states and at the Fermi level can be too high.", "These states are calculated without spin–orbit coupling, which would split Se 4p."], "structure": {"cell": {"a": 7.63, "c": 18.947}, "sites": [["Sc", "6c", 0, 0, 0.2579], ["Sc", "18h", 0.1655, 0.8345, 0.5899], ["Ge", "3a", 0, 0, 0], ["P", "9e", 0.5, 0, 0], ["Se", "3b", 0, 0, 0.5], ["Se", "9d", 0.5, 0, 0.5]], "relaxed_in": "r²SCAN", "starting_structure": "a calculated one from the Alexandria database"}, "values": {"filled_shells": {"Sc 3d": {"electrons_per_atom": 1.8, "centre_eV": -3.19, "lower_mark_eV": null, "upper_mark_eV": -0.5}, "Ge 4s": {"electrons_per_atom": 1.4, "centre_eV": -8.84, "lower_mark_eV": -8.9, "upper_mark_eV": -7.2}, "Ge 4p": {"electrons_per_atom": 3.4, "centre_eV": -2.22, "lower_mark_eV": -4.7, "upper_mark_eV": -1.4}, "P 3p": {"electrons_per_atom": 4.1, "centre_eV": -3.51, "lower_mark_eV": -5.2, "upper_mark_eV": -2.5}, "Se 4p": {"electrons_per_atom": 4.8, "centre_eV": -4.65, "lower_mark_eV": -5.9, "upper_mark_eV": -3.2}}, "states_at_the_fermi_level_per_eV_per_atom": 0.36, "mean_states_per_eV_per_atom_in_ranges_from_the_fermi_level": {"−1.5 to 0 eV": 0.17, "−0.3 to 0 eV": 0.29, "0 to 0.3 eV": 0.39, "0 to 1.5 eV": 0.69}, "shares_at_the_fermi_level_percent": {"Sc 3d": 85, "Se 4p": 5, "P 3p": 3, "Ge 4p": 2, "the rest": 6}, "states_at_the_fermi_level_per_eV_per_atom_of_its_element": {"Sc 3d": 0.62, "Ge 4s": 0.002, "Ge 4p": 0.092, "P 3p": 0.055, "Se 4p": 0.068}}, "ground_state": {"method": "r²SCAN", "program": "our DFT code", "energy_above_hull_meV_per_atom": 6, "magnetic_order": "none"}, "notes_on_the_results": {"notes": ["Part of Sc 3d lies far down, among the s bands, which pull its lower mark down to −8.0 eV, so that isn't given as a value.", "Within 1.5 eV of the Fermi level the density of states, per eV and atom and averaged over about 0.1 eV, is highest (1.40) at the upper end of that range. Within 1.5 eV of the Fermi level it is lowest (0.057) at −1.05 eV."]}, "run_times": {"this_property": ["Our DFT code, r²SCAN single point with density of states (16 atoms, 6×6×6 k-mesh, 11×11×11 k-mesh for the density of states): 43 s on 16 vCPUs (AMD EPYC)."]}}